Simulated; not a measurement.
{"formula": "Ba2YBiO6", "space_group": "C2/m", "property": "lattice thermal conductivity", "of": {"temperature_K": 600}, "method": {"name": "the phonons' Boltzmann equation with three-phonon, four-phonon and isotope scattering, and wave-like tunnelling between branches, on forces from r²SCAN", "program": "The DFT code, phono3py 4.13 and FourPhonon 1.3, with our own scripts for the force constants", "known_error": "In our tests near 300 K, some in PBEsol, crystals that were too anharmonic for this method or had imaginary modes came out at 0.3 to 4 times the measured value."}, "notes": ["The crystal is taken as perfectly ordered, and any mixing of its elements on one kind of site, as in a solid solution, would usually lower the conductivity, and greatly if their masses differ widely.", "An element's sites are numbered in the order in which the structure lists them.", "Wavevectors q are in the reciprocal axes of the conventional cell.", "The vibrations are calculated without spin–orbit coupling, which can shift them with such heavy atoms.", "The remaining notes are on the crystal's structure and ground state.", "The gap in r²SCAN is typically 20 to 30% too narrow, by our tests."], "caution": "Some of these results are doubtful; see the notes after them.", "values": {"conductivity_W_per_m_K": null}, "structure": {"cell": {"a": 10.509, "b": 6.069, "c": 6.102, "beta": 125.39}, "sites": [["Ba", "4i", 0.2494, 0, 0.7468], ["Y", "2a", 0, 0, 0], ["Bi", "2d", 0, 0.5, 0.5], ["O", "4i", 0.2578, 0, 0.2054], ["O", "8j", 0.0277, 0.2566, 0.286]], "relaxed_in": "r²SCAN", "starting_structure": "a guess, made by putting other elements into another crystal's structure, and relaxing or resizing it with learned potentials"}, "ground_state": {"method": "r²SCAN", "program": "dft", "energy_above_hull_meV_per_atom": 0, "magnetic_order": "none"}, "notes_on_the_results": {"notes": ["The conductivity isn't settled, since at 600 K the calculated widths of its phonons are on average 11.2% of their frequencies, and we trust this perturbation theory only up to 8%. Without four-phonon scattering, whose calculated rates are unsure once they are so high, the mean width would be 7.5%. The fitted force constants give no imaginary phonon.", "The solution itself came to 1.03 W/(m K), as a mean over directions. That and the figures below may be far off, and count as no values. In our tests, crystals that were too anharmonic mostly came out at 0.4 to 0.9 times their measured conductivities, but CuI at 4 times. The force constants were fitted to the forces in 142 randomly displaced supercells, with Born charges found by perturbation theory with r²SCAN.", "By direction, the solution came to 0.96 W/(m K) along a, 1.03 along b and 1.08 along c.", "The heat capacity is 2.49 MJ/(m³ K). In displacements as large as classical thermal motion's, the cubic forces are 21% of the harmonic ones. The strongest bonds set that figure, which says little of a loosely held atom. Over all the modes, most of which carry little heat, the phonons' widths are on average 11.2% of their frequencies, and would be 7.5% without four-phonon scattering. Four-phonon collisions make 31% of the scattering of those that carry the heat.", "Half of the heat is carried by phonons below 90 cm⁻¹, and nine tenths below 302, in a spectrum that reaches 690 and whose widest gap runs from 391 to 500. Half is carried by free paths of over 0.86 nm, in modes that hold 6.5% of the heat capacity. Half is carried by phonons that are faster than 1.9 km/s, and half by those that live longer than 0.50 ps. These medians follow whichever modes still carry the heat, so more scattering can raise them.", "By frequency, in steps of 50 cm⁻¹ from zero, the shares of the heat are 27, 25, 19, 6, 7, 6, 3 and 3%, with 4% above 400. By branch, counted from the lowest at each wavevector, the first 6 carry 13, 25, 6, 3, 2 and 2%, and the other 24 together 49%.", "These are the 8 modes with the largest shares of the heat on this mesh of 990 wavevectors, each with its number of equivalent wavevectors, its frequency, speed and lifetime, and their joint share: branch 2 at q = (1/5, 0, 0), ×2, 23 cm⁻¹, 2.9 km/s, 12 ps, 2.0%; branch 2 at q = (0, 0, 1/9), ×2, 24 cm⁻¹, 3.1 km/s, 8.7 ps, 1.8%; branch 2 at q = (1/5, 0, −1/9), ×2, 23 cm⁻¹, 3.1 km/s, 6.8 ps, 1.3%; branch 3 at q = (0, 0, 1/9), ×2, 41 cm⁻¹, 5.3 km/s, 1.9 ps, 1.1%; branch 1 at q = (0, 1/11, 1/9), ×4, 26 cm⁻¹, 2.9 km/s, 3.2 ps, 0.9%; branch 2 at q = (1/5, 1/11, −1/9), ×4, 26 cm⁻¹, 3.0 km/s, 2.8 ps, 0.8%; branch 3 at q = (1/5, 0, −1/9), ×2, 39 cm⁻¹, 5.4 km/s, 1.4 ps, 0.8%; branch 2 at q = (1/5, 1/11, −2/9), ×4, 38 cm⁻¹, 2.7 km/s, 4.1 ps, 0.8%. The modes nearest Γ also stand for the longer waves that the mesh misses, so their shares, and those of the lowest frequencies, depend on the mesh. The four-phonon rates are sampled at random, so the lifetime and share of a mode that is scattered mostly that way can be far off.", "It would be 39% higher without four-phonon scattering, the same with one isotope of each element, and 1% lower by relaxation times, which treat every collision as resisting the flow. Tunnelling between modes gives 48% of it, or 0.49 W/(m K), which is left out of the shares of the heat above. Our own correction for the longest sound waves, which phono3py's mesh samples poorly, gives 3% of the conductivity. In grains of 100 nm, whose walls scatter every phonon, it is 1.01 W/(m K), or 98% as much. That includes 0.49 W/(m K) of tunnelling, which was calculated again with the walls' scattering added to the modes' widths. Of the heat in those grains, tunnelling aside, half is carried below 100 cm⁻¹ and nine tenths below 305, and the lowest three branches carry 43%. With tunnelling, the conductivity within such a grain is 0.94 W/(m K) along a, 1.02 along b and 1.06 along c. Tunnelling isn't calculated again for the mean values without four-phonon scattering and with one isotope of each element, but is held at 0.49 W/(m K).", "By the fitted force constants, the lowest optical mode at Γ is 35 cm⁻¹, with 100% of its kinetic energy on O (100% on O2); and the lowest mode of the waves that double the cell, at the zone-boundary point q = (1, 0, 0), is 29 cm⁻¹, with 53% of its kinetic energy on O (52% on O2) and 47% on Ba. Under 40 cm⁻¹ the fit can be off by tens of cm⁻¹, and can hide a weak instability. A mode can be low because its atoms are heavy, so these shares needn't show which atom is held most loosely.", "At 600 K its phonons are strongly damped. Heat then also shifts their frequencies, which is left out, and can change the value by a third or more.", "A separate calculation of its harmonic spectrum, by frozen waves, found no imaginary mode at its own wavevectors."]}, "run_times": {"this_property": ["Drawing of randomly displaced supercells: 2 s on 4 vCPUs (AMD EPYC).", "r²SCAN single point, 120 runs: from 10 s (30 atoms, 4 k-points) to 29 s (40 atoms, 2×2×2 k-mesh) on 4 vCPUs (Intel Xeon), summing to 40 min.", "r²SCAN single point, 26 runs (50 atoms): from 6 s (9 k-points) to 23 s (2×2×2 k-mesh) on 16 vCPUs, summing to 5.1 min.", "r²SCAN DFPT permittivity and Born charges with their ground state (10 atoms, 105 k-points, further k-points of its own for the field's response): 10 s on 16 vCPUs (AMD EPYC).", "phono3py and FourPhonon, phonon Boltzmann transport with three-phonon scattering and randomly sampled four-phonon processes, after a fit of force constants to given forces (10 atoms, 990 three-phonon q-points): 5.5 min on 16 vCPUs (AMD EPYC).", "Together these used 5.5 vCPU-hours."]}}